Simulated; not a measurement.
{"formula": "Rb2TeI4Br2", "space_group": "C2/m", "property": "effective masses", "method": {"name": "r²SCAN+rVV10 without spin–orbit coupling or phonons, as the bare bands' conductivity masses, averaged over each edge's carriers at 300 K", "program": "The DFT code and BoltzTraP2 26.3.1", "known_error": "In our tests against HSE06 with spin–orbit coupling, r²SCAN's mean masses were 8% off for the electrons of 12 semiconductors and 13% off for the holes of nine, which were mostly too light."}, "notes": ["A carrier's mass is the harmonic mean over directions.", "The distance to the next band is the least at one k-point, among the states within 0.1 eV of the edge.", "Spin–orbit coupling on its heavy atoms can change the masses markedly.", "Coordinates of k are in the reciprocal axes of the conventional cell.", "The remaining notes are on the crystal's structure and ground state.", "The gap of a halide in r²SCAN+rVV10 is typically 25 to 35% too narrow, by our tests.", "With spin–orbit coupling a gap in r²SCAN+rVV10 is usually too narrow, so it needn't be nearer the real one than the gap without."], "values": {"electron_mass_mₑ": 0.4, "electron_masses_by_direction_mₑ": {"along b": 0.27, "at 17° from the normal to the ab plane": 0.46, "at 17° from a": 0.59}, "electron_density_of_states_mass_mₑ": 0.49, "effective_density_of_conduction_states_at_300_K_per_cm3": 8.6e+18, "conduction_bottom_at": "zone-boundary point k = (1, 0, −0.5)", "distance_to_the_next_conduction_band_eV": 0.9, "hole_mass_mₑ": 1.6, "hole_masses_by_direction_mₑ": {"along b": 0.94, "at 5° from c": 1.4, "at 5° from the normal to the bc plane": 9.1}, "hole_density_of_states_mass_mₑ": 4.5, "effective_density_of_valence_states_at_300_K_per_cm3": 2.4e+20, "valence_top_at": "zone-boundary point k = (0.5, 0.5, −0.5)", "distance_to_the_next_valence_band_eV": 0.25}, "structure": {"cell": {"a": 13.539, "b": 8.131, "c": 8.327, "beta": 128.76}, "sites": [["Rb", "4i", 0.2485, 0, 0.7786], ["Te", "2a", 0, 0, 0], ["I", "8j", 0.0329, 0.2539, 0.282], ["Br", "4i", 0.2533, 0, 0.2002]], "relaxed_in": "r²SCAN+rVV10", "starting_structure": "a calculated one from the Alexandria database"}, "ground_state": {"method": "r²SCAN+rVV10", "program": "dft", "energy_above_hull_meV_per_atom": 5, "magnetic_order": "none"}, "run_times": {"this_property": ["r²SCAN+rVV10 single point with band energies, 6 runs (9 atoms, 3×3×3 k-mesh): from 9 s (bands at 45 k-points) to 30 s (bands at 320 k-points) on 16 vCPUs (Intel Xeon), summing to 1.9 min.", "r²SCAN+rVV10 single point with band energies (9 atoms, 3×3×3 k-mesh, bands at 1 k-point): 9 s on 4 vCPUs (Intel Xeon).", "BoltzTraP2, band interpolation and Boltzmann transport (9 atoms, 5 bands, 796 irreducible k-points): 21 s on 4 vCPUs (AMD EPYC).", "Together these used 32 vCPU-minutes."]}}